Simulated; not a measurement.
{"formula": "Si3N4", "space_group": "P6_3/m", "property": "a dopant's or impurity's charge states, levels and formation energy", "of": {"defect": "Pt on Si's site"}, "series": ["Guests on Si's site in Si3N4 (P6_3/m)", "Pt on Si's site in different crystals"], "results": {"r²SCAN": {"method": {"name": "r²SCAN supercell at one k-point, searched from several starting structures in PBEsol, corrected for its size, and set against HSE06's band edges, with the energies of the states that are stable or nearly so from a larger supercell of 168 atoms", "program": "VASP 6.6.1 for the supercells and the alignment of the band edges, and our DFT code for the host's permittivities, gap in HSE06 and competing phases, with our own scripts for the search, the relaxations and the size correction", "known_error": "As it's run here, against 33 measured levels of 4d and 5d metals on a site (21 in Si or Ge), this method was 0.18 eV off on average, or 14% of the gap (35% at worst), and mostly too high, where guessing mid-gap is 26% off. Any that it didn't find in the gap (5) count as at its edge. That passed our mark. The tests of the method as it's run here weren't blind: the calculation, and our rules for which values count, were refined after results on those cases had been seen, though nothing was fitted to them. Formation energies were checked only for 8 interstitial 3d metals in Si, and were 0.43 eV (16%) from measured ones on average, and mostly too low.", "formation_energies": "They are VASP's, all lowered by 0.06 eV, which is our DFT code's difference from it on single points at a charge of −1, each with its own elements. That is because VASP's PAW files here are lighter."}, "values": {"host_band_gap_in_HSE06_eV": 5.77, "stable_charges": [2, 1, 0, -1, -2, -3, -4], "transition_levels": [{"charges": "+2/+1", "above_valence_band_eV": 0.21, "below_conduction_band_eV": 5.55}, {"charges": "+1/0", "above_valence_band_eV": 1.17, "below_conduction_band_eV": 4.6}, {"charges": "0/-1", "above_valence_band_eV": 2.28, "below_conduction_band_eV": 3.49}, {"charges": "-1/-2", "above_valence_band_eV": 3.4, "below_conduction_band_eV": 2.37}, {"charges": "-2/-3", "above_valence_band_eV": 3.61, "below_conduction_band_eV": 2.15}, {"charges": "-3/-4", "above_valence_band_eV": 4.37, "below_conduction_band_eV": 1.39}], "formation_energy_with_fermi_level_at_valence_band_top_eV": {"+2": 6.34, "+1": 6.55, "0": 7.72, "-1": 10.0, "-2": 13.4, "-3": 17.01, "-4": 21.39}, "formation_energy_with_fermi_level_in_mid_gap_eV": 7.12, "growth_for_these_energies": {"favours_the_defect": "most", "chemical_potentials_from_elements_at_0_K_eV": {"Pt": -0.35, "Si": -1.6}, "in_equilibrium_with": ["N₂ gas at 1000 K and 1 bar", "solid Pt₂Si from the Materials Project"]}, "unpaired_electrons": {"+2": 0, "+1": 1, "0": null, "-1": null, "-2": null, "-3": 1, "-4": 0}, "capture_of_a_carrier": {"charge_before": -2, "captures": "hole", "zero_phonon_line_eV": 3.4, "relaxation_energy_eV": 0.96, "mean_phonon_energy_meV": 67, "huang_rhys_factor": 14.4, "classical_barrier_to_nonradiative_capture_eV": 1.55, "emission_peak_if_radiative_eV": 2.44, "emission_width_at_300_K_eV": 0.64}}, "bader_charges": {"method": "Bader's partition of r²SCAN's density in our DFT code, on VASP's structures and spins, in units of e. They are usually much smaller than formal charges.", "by_the_cell's_charge": {"+2": {"guest": 1.32, "atom_that_it_replaces": 3.22, "nearest_neighbours": [{"element": "N", "count": 4, "mean_charge": -1.69, "in_the_perfect_crystal": -2.41}]}, "+1": {"guest": 1.22, "atom_that_it_replaces": 3.22, "nearest_neighbours": [{"element": "N", "count": 4, "mean_charge": -1.81, "in_the_perfect_crystal": -2.41}]}, "0": {"guest": 1.07, "atom_that_it_replaces": 3.22, "nearest_neighbours": [{"element": "N", "count": 4, "mean_charge": -1.94, "in_the_perfect_crystal": -2.41}]}, "−1": {"guest": 0.88, "atom_that_it_replaces": 3.22, "nearest_neighbours": [{"element": "N", "count": 4, "mean_charge": -2.06, "in_the_perfect_crystal": -2.41}]}, "−2": {"guest": 0.53, "atom_that_it_replaces": 3.22, "nearest_neighbours": [{"element": "N", "count": 4, "mean_charge": -2.12, "in_the_perfect_crystal": -2.41}]}, "−3": {"guest": 0.04, "atom_that_it_replaces": 3.22, "nearest_neighbours": [{"element": "Si", "count": 1, "mean_charge": 3.11, "in_the_perfect_crystal": 3.22}, {"element": "N", "count": 4, "mean_charge": -2.17, "in_the_perfect_crystal": -2.41}]}, "−4": {"guest": -0.44, "atom_that_it_replaces": 3.22, "nearest_neighbours": [{"element": "Si", "count": 2, "mean_charge": 3.09, "in_the_perfect_crystal": 3.22}, {"element": "N", "count": 4, "mean_charge": -2.21, "in_the_perfect_crystal": -2.41}]}}}, "second_code": {"method": "Our DFT code repeated the stable states in r²SCAN as single points on VASP's structures and spins, with its own PAW files and its own energies of the elements. It then searched each for a lower electronic state, with the spin free and the atoms held. The structures, the band edges, any change in a larger supercell and any hydrogen-like estimate are taken from the first calculation, so those aren't checked.", "levels_above_valence_band": {"(+2/+1)": {"VASP_eV": 0.21, "dft_eV": 0.24, "difference_as_percent_of_the_gap": 0.5}, "(+1/0)": {"VASP_eV": 1.17, "dft_eV": 1.19, "difference_as_percent_of_the_gap": 0.3}, "(0/−1)": {"VASP_eV": 2.28, "dft_eV": 2.27, "difference_as_percent_of_the_gap": -0.1}, "(−1/−2)": {"VASP_eV": 3.4, "dft_eV": 3.37, "difference_as_percent_of_the_gap": -0.5}, "(−2/−3)": {"VASP_eV": 3.61, "dft_eV": 3.61, "difference_as_percent_of_the_gap": 0.0}, "(−3/−4)": {"VASP_eV": 4.37, "dft_eV": 4.35, "difference_as_percent_of_the_gap": -0.5}}, "formation_energy_from_the_elements_in_mid_gap": {"VASP_eV": 8.42, "dft_eV": 8.37, "difference_as_percent": -0.7}, "search_by_charge": {"+2": "It found no state more than 0.05 eV lower.", "+1": "It found no state more than 0.05 eV lower.", "0": "It found no state more than 0.05 eV lower.", "−1": "It found no state more than 0.05 eV lower.", "−2": "It found no state more than 0.05 eV lower.", "−3": "It found no state more than 0.05 eV lower.", "−4": "It found no state more than 0.05 eV lower."}}, "g0w0": {"method": "Our DFT code ran G₀W₀ from r²SCAN, without spin–orbit coupling, on the host's own cell, with a k-mesh of 5×2×2, and on the defect's closed shells, with the supercell's 84 sites and one k-point. A closed shell's quasiparticle gives the level with the atoms held, and our own code corrects that for the cell's size, taking its charge as a point. VASP's energy of the relaxation that follows is added where an electron leaves, and subtracted where one arrives. A level that takes several electrons at once is the mean of its steps. These levels weren't converged in the cell's size or checked against measurements, and a d or f level can depend strongly on the functional from which G₀W₀ starts.", "host's_gap_eV": 6.64, "levels": {"(+2/+1)": {"r²SCAN's_level_as_percent_of_HSE06's_gap": 4, "G₀W₀'s_level_above_its_valence_band_eV": 0.18, "as_percent_of_its_gap": 3, "steps": [{"from_charge": 2, "to_charge": 1, "G₀W₀'s_level_with_the_atoms_held_eV": 0.61, "r²SCAN's_relaxation_energy_eV": 0.46, "change_in_a_larger_supercell_eV": 0.03}]}, "(+1/0)": {"r²SCAN's_level_as_percent_of_HSE06's_gap": 20, "G₀W₀'s_level_above_its_valence_band_eV": 1.28, "as_percent_of_its_gap": 19, "steps": [{"from_charge": 0, "to_charge": 1, "G₀W₀'s_level_with_the_atoms_held_eV": 0.77, "r²SCAN's_relaxation_energy_eV": 0.5, "change_in_a_larger_supercell_eV": 0.01}]}, "(0/−1)": {"r²SCAN's_level_as_percent_of_HSE06's_gap": 40, "G₀W₀'s_level_above_its_valence_band_eV": 2.43, "as_percent_of_its_gap": 37, "steps": [{"from_charge": 0, "to_charge": -1, "G₀W₀'s_level_with_the_atoms_held_eV": 3.11, "r²SCAN's_relaxation_energy_eV": 0.68}]}, "(−1/−2)": {"r²SCAN's_level_as_percent_of_HSE06's_gap": 59, "G₀W₀'s_level_above_its_valence_band_eV": 3.62, "as_percent_of_its_gap": 55, "steps": [{"from_charge": -2, "to_charge": -1, "G₀W₀'s_level_with_the_atoms_held_eV": 2.66, "r²SCAN's_relaxation_energy_eV": 0.96, "change_in_a_larger_supercell_eV": 0.01}]}, "(−2/−3)": {"r²SCAN's_level_as_percent_of_HSE06's_gap": 63, "G₀W₀'s_level_above_its_valence_band_eV": 3.88, "as_percent_of_its_gap": 58, "steps": [{"from_charge": -2, "to_charge": -3, "G₀W₀'s_level_with_the_atoms_held_eV": 5.25, "r²SCAN's_relaxation_energy_eV": 1.38, "change_in_a_larger_supercell_eV": 0.02}]}, "(−3/−4)": {"r²SCAN's_level_as_percent_of_HSE06's_gap": 76, "G₀W₀'s_level_above_its_valence_band_eV": 4.64, "as_percent_of_its_gap": 70, "steps": [{"from_charge": -4, "to_charge": -3, "G₀W₀'s_level_with_the_atoms_held_eV": 3.58, "r²SCAN's_relaxation_energy_eV": 1.02, "change_in_a_larger_supercell_eV": 0.04}]}}}}, "HSE06": {"method": {"name": "HSE06 supercell at one k-point, with the atoms relaxed from where r²SCAN left them after a search in PBEsol, and also from where the other hybrid did, and corrected for its size, with r²SCAN's changes of energy in a larger supercell of 168 atoms", "program": "Our DFT code, after the semilocal runs in VASP 6.6.1, with our own scripts for the search, the relaxations and the size correction", "known_error": "As it's run here, against 33 measured levels of 4d and 5d metals on a site (21 in Si or Ge), this method was 0.12 eV off on average, or 10% of the gap (32% at worst), and mostly too high, where guessing mid-gap is 26% off. Any that it didn't find in the gap (6) count as at its edge. That passed our mark. The tests of the method as it's run here weren't blind: the calculation, and our rules for which values count, were refined after results on those cases had been seen, though nothing was fitted to them."}, "values": {"host_band_gap_eV": 5.77, "stable_charges": [1, 0, -1, -2, -3, -4], "transition_levels": [{"charges": "+1/0", "above_valence_band_eV": 0.85, "below_conduction_band_eV": 4.92}, {"charges": "0/-1", "above_valence_band_eV": 2.06, "below_conduction_band_eV": 3.7}, {"charges": "-1/-2", "above_valence_band_eV": 3.22, "below_conduction_band_eV": 2.55}, {"charges": "-2/-3", "above_valence_band_eV": 3.61, "below_conduction_band_eV": 2.16}, {"charges": "-3/-4", "above_valence_band_eV": 4.35, "below_conduction_band_eV": 1.42}], "capture_of_a_carrier": {"charge_before": -2, "captures": "hole", "zero_phonon_line_eV": 3.22, "relaxation_energy_eV": 0.91, "mean_phonon_energy_meV": 72, "huang_rhys_factor": 12.7, "classical_barrier_to_nonradiative_capture_eV": 1.45, "emission_peak_if_radiative_eV": 2.31, "emission_width_at_300_K_eV": 0.64}}}, "DD-RSH-CAM": {"method": {"name": "DD-RSH-CAM supercell at one k-point, with the atoms relaxed from where r²SCAN left them after a search in PBEsol, and corrected for its size, with r²SCAN's changes of energy in a larger supercell of 168 atoms", "program": "Our DFT code, after the semilocal runs in VASP 6.6.1, with our own scripts for the search, the relaxations and the size correction", "known_error": "As it's run here, against 31 measured levels of 4d and 5d metals on a site (21 in Si or Ge), this method was 0.17 eV off on average, or 13% of the gap (32% at worst), and mostly too high, where guessing mid-gap is 25% off. Any that it didn't find in the gap (6) count as at its edge. That passed our mark. It gave no value for 2 more. The tests of the method as it's run here weren't blind: the calculation, and our rules for which values count, were refined after results on those cases had been seen, though nothing was fitted to them."}, "values": {"host_band_gap_eV": 6.87, "stable_charges": [2, 1, 0, -1, -2, -3, -4], "transition_levels": [{"charges": "+2/+1", "above_valence_band_eV": 0.27, "below_conduction_band_eV": 6.6}, {"charges": "+1/0", "above_valence_band_eV": 1.36, "below_conduction_band_eV": 5.52}, {"charges": "0/-1", "above_valence_band_eV": 2.41, "below_conduction_band_eV": 4.46}, {"charges": "-1/-2", "above_valence_band_eV": 3.68, "below_conduction_band_eV": 3.19}, {"charges": "-2/-3", "above_valence_band_eV": 4.47, "below_conduction_band_eV": 2.4}, {"charges": "-3/-4", "above_valence_band_eV": 5.14, "below_conduction_band_eV": 1.73}], "capture_of_a_carrier": {"charge_before": -2, "captures": "hole", "zero_phonon_line_eV": 3.68, "relaxation_energy_eV": 0.76, "mean_phonon_energy_meV": 89, "huang_rhys_factor": null, "classical_barrier_to_nonradiative_capture_eV": 2.82, "emission_peak_if_radiative_eV": 2.92, "emission_width_at_300_K_eV": 0.63}}}}, "agreement": "The functionals r²SCAN, HSE06 and DD-RSH-CAM agree that this defect can turn positive (a donor level) or negative (an acceptor level), but not on its charges: in r²SCAN and DD-RSH-CAM it is stable at a charge of +2, +1, 0, −1, −2, −3 and −4; in HSE06 at +1, 0, −1, −2, −3 and −4. A level counts here however deep it is, and needn't dope the crystal. Of the levels that can be compared, (+1/0) differs most: r²SCAN, HSE06 and DD-RSH-CAM put it 20%, 15% and 20% of the way up their gaps, and differ by 5% of the gap. These results aren't independent: the hybrids start from r²SCAN's structures and spins, or from each other's, and try no other charge, and r²SCAN takes HSE06's band edges. At a charge of −1 and −2 the two hybrids ended in different structures. Each tried the other's only where its notes say so, and no value of r²SCAN's comes from either. At a charge of −1 their spins differ, with a net moment of 1 μB in r²SCAN, 1 μB in HSE06 and 3 μB in DD-RSH-CAM. At a charge of −2 their spins differ, with a net moment of 0 μB in r²SCAN, 0 μB in HSE06 and 2 μB in DD-RSH-CAM.", "formation_energy_from_the_elements_in_mid_gap": {"about": "The guest comes from its element at 0 K, and any atom that it replaces returns to its own, so no compound limits their chemical potentials. The Fermi level is in the middle of HSE06's gap, and each method has its own lowest charge there. The elements have r²SCAN's structures and magnetic orders in each method, but for weak moments and moves worth under 0.05 eV, and any change that r²SCAN found in a larger supercell is added in each. Unless it's noted otherwise, the r²SCAN and rev-vdW-DF2 values are VASP's, shifted by our DFT code's difference from it on single points in r²SCAN. The HSE06 value comes from the same code and supercells as its levels, with no dispersion forces. The rev-vdW-DF2 value comes from single points in VASP on r²SCAN's structures and spins, at each charge within 0.5 eV of the lowest in r²SCAN. HSE06's and rev-vdW-DF2's formation energies haven't been checked against measurements. HSE06's value rests on elemental Pt, and a hybrid is poorly suited to a metal with partly filled d bands.", "r²SCAN": {"program": "VASP, shifted towards our DFT code", "charge": -1, "energy_eV": 8.37}, "HSE06": {"program": "our DFT code", "charge": -1, "energy_eV": 8.11, "by_charge_with_fermi_level_at_valence_band_top_eV": {"+1": 8.09, "0": 8.93, "−1": 11.0, "−2": 14.21, "−3": 17.82, "−4": 22.17}}, "rev-vdW-DF2": {"program": "VASP, shifted towards our DFT code", "charge": -1, "energy_eV": 8.01}, "agreement": {"on_the_sign": "they agree", "spread_eV": 0.36, "spread_as_percent_of_the_mean_size": 4}}, "explaining_quantities": {"about": "These are for the first supercell, and the charges that came out stable, except those whose energy is only an estimate. Each functional relaxes from the last one's structure, and stops once it's predicted to gain under 8 meV more (16 in r²SCAN, after its first step), so distances may be a few hundredths of an Å off its own minimum, or still the last one's. One k-point can split bonds that should be equal, by as much as 6% for a soft centre in a narrow gap, and so a splitting of that size doesn't show a real distortion. A guest's move off its site may be false too. Orbitals are Kohn–Sham ones at the supercell's one k-point, which misses the band edges, and count from that functional's own valence-band top with no correction for the cell's charge, so they aren't transition levels. The nearest atoms needn't all be bonded.", "host_band_edges_on_r²SCAN's_structure_with_the_mean_potentials_aligned": {"r²SCAN": {"valence_band_top_eV": 0.0, "conduction_band_bottom_eV": 4.98}, "HSE06": {"valence_band_top_eV": -0.69, "conduction_band_bottom_eV": 5.08}}, "host_static_permittivity_in_r²SCAN_principal_values": [7.8, 7.8, 7.8], "r²SCAN": {"moments_and_shares": "within VASP's atomic spheres", "nearest_atoms_of_the_replaced_atom_Å": {"N": [1.73, 1.73, 1.74, 1.74]}, "by_charge": {"+2": {"nearest_atoms_Å": {"N": [1.84, 1.95, 1.95, 1.99]}, "guest_off_its_site_Å": 0.28, "largest_move_of_a_host_atom_Å": 0.28, "the_cell's_moment_μB": 0, "highest_filled_orbital": {"eV": -0.37, "percent_on_the_guest": 2}, "lowest_empty_orbital": {"eV": 0.17, "percent_on_the_guest": 44}}, "+1": {"nearest_atoms_Å": {"N": [1.87, 1.99, 1.99, 2.03]}, "guest_off_its_site_Å": 0.34, "largest_move_of_a_host_atom_Å": 0.35, "the_cell's_moment_μB": 1, "moment_on_the_guest_μB": 0.38, "highest_filled_orbital": {"eV": 0.06, "percent_on_the_guest": 40}, "lowest_empty_orbital": {"eV": 0.72, "percent_on_the_guest": 50}}, "0": {"is_settled": false, "nearest_atoms_Å": {"N": [1.89, 2.03, 2.04, 2.07]}, "guest_off_its_site_Å": 0.42, "largest_move_of_a_host_atom_Å": 0.44, "the_cell's_moment_μB": 0, "highest_filled_orbital": {"eV": 0.65, "percent_on_the_guest": 49}, "lowest_empty_orbital": {"eV": 1.5, "percent_on_the_guest": 55}}, "-1": {"is_settled": false, "nearest_atoms_Å": {"N": [1.98, 2.03, 2.07, 2.14]}, "guest_off_its_site_Å": 0.41, "largest_move_of_a_host_atom_Å": 0.52, "the_cell's_moment_μB": 1, "moment_on_the_guest_μB": 0.5, "highest_filled_orbital": {"eV": 1.24, "percent_on_the_guest": 53}, "lowest_empty_orbital": {"eV": 2.32, "percent_on_the_guest": 64}}, "-2": {"is_settled": false, "nearest_atoms_Å": {"N": [2.0, 2.02, 2.04, 2.3], "Si": [2.49]}, "guest_off_its_site_Å": 0.41, "largest_move_of_a_host_atom_Å": 0.73, "the_cell's_moment_μB": 0, "highest_filled_orbital": {"eV": 1.69, "percent_on_the_guest": 60}, "lowest_empty_orbital": {"eV": 2.77, "percent_on_the_guest": 61}}, "-3": {"nearest_atoms_Å": {"N": [2.02, 2.06, 2.19, 2.29], "Si": [2.29]}, "guest_off_its_site_Å": 0.57, "largest_move_of_a_host_atom_Å": 0.98, "the_cell's_moment_μB": 1, "moment_on_the_guest_μB": 0.48, "highest_filled_orbital": {"eV": 1.39, "percent_on_the_guest": 54}, "lowest_empty_orbital": {"eV": 2.71, "percent_on_the_guest": 66}}, "-4": {"nearest_atoms_Å": {"N": [2.04, 2.08, 2.3, 2.48], "Si": [2.26, 2.37]}, "guest_off_its_site_Å": 0.81, "largest_move_of_a_host_atom_Å": 1.11, "the_cell's_moment_μB": 0, "highest_filled_orbital": {"eV": 1.72, "percent_on_the_guest": 60}, "lowest_empty_orbital": {"eV": 5.31, "percent_on_the_guest": 32}}}}, "HSE06": {"moments_and_shares": "Hirshfeld's and Voronoi's, in our DFT code", "nearest_atoms_of_the_replaced_atom_Å": {"N": [1.73, 1.73, 1.74, 1.74]}, "by_charge": {"+1": {"nearest_atoms_Å": {"N": [1.84, 1.96, 1.96, 2.0]}, "guest_off_its_site_Å": 0.34, "largest_move_of_a_host_atom_Å": 0.32, "the_cell's_moment_μB": 1, "moment_on_the_guest_μB": 0.4, "highest_filled_orbital": {"eV": 0.0, "percent_on_the_guest": 25}, "lowest_empty_orbital": {"eV": 1.57, "percent_on_the_guest": 36}}, "0": {"nearest_atoms_Å": {"N": [1.87, 2.0, 2.02, 2.05]}, "guest_off_its_site_Å": 0.42, "largest_move_of_a_host_atom_Å": 0.41, "the_cell's_moment_μB": 0, "highest_filled_orbital": {"eV": 0.58, "percent_on_the_guest": 32}, "lowest_empty_orbital": {"eV": 2.52, "percent_on_the_guest": 39}}, "-1": {"nearest_atoms_Å": {"N": [1.96, 2.01, 2.04, 2.12]}, "guest_off_its_site_Å": 0.4, "largest_move_of_a_host_atom_Å": 0.49, "the_cell's_moment_μB": 1, "moment_on_the_guest_μB": 0.53, "highest_filled_orbital": {"eV": 1.23, "percent_on_the_guest": 37}, "lowest_empty_orbital": {"eV": 3.32, "percent_on_the_guest": 47}}, "-2": {"nearest_atoms_Å": {"N": [1.98, 1.99, 2.02, 2.28]}, "guest_off_its_site_Å": 0.39, "largest_move_of_a_host_atom_Å": 0.67, "the_cell's_moment_μB": 0, "highest_filled_orbital": {"eV": 1.79, "percent_on_the_guest": 43}, "lowest_empty_orbital": {"eV": 3.94, "percent_on_the_guest": 45}}, "-3": {"nearest_atoms_Å": {"N": [2.0, 2.05, 2.15, 2.27], "Si": [2.3]}, "guest_off_its_site_Å": 0.53, "largest_move_of_a_host_atom_Å": 0.95, "the_cell's_moment_μB": 1, "moment_on_the_guest_μB": 0.57, "highest_filled_orbital": {"eV": 1.69, "percent_on_the_guest": 42}, "lowest_empty_orbital": {"eV": 3.89, "percent_on_the_guest": 51}}, "-4": {"nearest_atoms_Å": {"N": [2.03, 2.05, 2.28, 2.48], "Si": [2.26, 2.41]}, "guest_off_its_site_Å": 0.78, "largest_move_of_a_host_atom_Å": 1.08, "the_cell's_moment_μB": 0, "highest_filled_orbital": {"eV": 1.84, "percent_on_the_guest": 44}, "lowest_empty_orbital": {"eV": 6.18, "percent_on_the_guest": 4}}}}, "DD-RSH-CAM": {"moments_and_shares": "Hirshfeld's and Voronoi's, in our DFT code", "nearest_atoms_of_the_replaced_atom_Å": {"N": [1.73, 1.74, 1.74, 1.74]}, "by_charge": {"+2": {"nearest_atoms_Å": {"N": [1.8, 1.91, 1.91, 1.95]}, "guest_off_its_site_Å": 0.27, "largest_move_of_a_host_atom_Å": 0.25, "the_cell's_moment_μB": 0, "highest_filled_orbital": {"eV": -0.39, "percent_on_the_guest": 1}, "lowest_empty_orbital": {"eV": 2.03, "percent_on_the_guest": 34}}, "+1": {"nearest_atoms_Å": {"N": [1.84, 1.95, 1.96, 2.0]}, "guest_off_its_site_Å": 0.33, "largest_move_of_a_host_atom_Å": 0.31, "the_cell's_moment_μB": 1, "moment_on_the_guest_μB": 0.41, "highest_filled_orbital": {"eV": -0.12, "percent_on_the_guest": 21}, "lowest_empty_orbital": {"eV": 2.69, "percent_on_the_guest": 37}}, "0": {"nearest_atoms_Å": {"N": [1.87, 1.99, 2.01, 2.04]}, "guest_off_its_site_Å": 0.41, "largest_move_of_a_host_atom_Å": 0.41, "the_cell's_moment_μB": 0, "highest_filled_orbital": {"eV": 0.52, "percent_on_the_guest": 29}, "lowest_empty_orbital": {"eV": 3.59, "percent_on_the_guest": 40}}, "-1": {"nearest_atoms_Å": {"N": [1.96, 2.02, 2.02, 2.05]}, "guest_off_its_site_Å": 0.15, "largest_move_of_a_host_atom_Å": 0.31, "the_cell's_moment_μB": 3, "moment_on_the_guest_μB": 1.67, "highest_filled_orbital": {"eV": 1.0, "percent_on_the_guest": 34}, "lowest_empty_orbital": {"eV": 4.3, "percent_on_the_guest": 46}}, "-2": {"nearest_atoms_Å": {"N": [2.04, 2.05, 2.08, 2.09]}, "guest_off_its_site_Å": 0.23, "largest_move_of_a_host_atom_Å": 0.43, "the_cell's_moment_μB": 2, "moment_on_the_guest_μB": 1.28, "highest_filled_orbital": {"eV": 1.78, "percent_on_the_guest": 44}, "lowest_empty_orbital": {"eV": 5.36, "percent_on_the_guest": 52}}, "-3": {"nearest_atoms_Å": {"N": [2.0, 2.05, 2.16, 2.3], "Si": [2.31]}, "guest_off_its_site_Å": 0.51, "largest_move_of_a_host_atom_Å": 0.93, "the_cell's_moment_μB": 1, "moment_on_the_guest_μB": 0.62, "highest_filled_orbital": {"eV": 1.75, "percent_on_the_guest": 40}, "lowest_empty_orbital": {"eV": 5.23, "percent_on_the_guest": 51}}, "-4": {"nearest_atoms_Å": {"N": [2.03, 2.04, 2.31, 2.51], "Si": [2.25, 2.44]}, "guest_off_its_site_Å": 0.78, "largest_move_of_a_host_atom_Å": 1.07, "the_cell's_moment_μB": 0, "highest_filled_orbital": {"eV": 1.96, "percent_on_the_guest": 43}, "lowest_empty_orbital": {"eV": 7.31, "percent_on_the_guest": 2}}}}}, "structure": {"host": {"relaxed_in": "r²SCAN", "relaxed_by": "our DFT code", "cell": {"a": 7.606, "c": 2.906}, "sites": [["Si", "6h", 0.1754, 0.406, 0.25], ["N", "2c", "1/3", "2/3", 0.25], ["N", "6h", 0.3303, 0.2991, 0.25]], "starting_structure": "a measured one from the Crystallography Open Database"}, "defect_in_r²SCAN": {"supercell_vectors_Å": [[3.803, -6.587, 5.812], [-7.606, 0.0, 5.812], [-3.803, -6.587, -5.812]], "the_16_nearest_atoms_from_the_guest_by_charge_Å": {"+2": [["N", 0.45, 1.79, -0.04], ["N", -0.62, -0.89, -1.62], ["N", -0.62, -0.93, 1.61], ["N", 1.81, -0.82, -0.01], ["N", -2.19, 1.36, -0.01], ["Si", -1.05, 2.7, -0.01], ["Si", 0.21, -0.24, 2.97], ["Si", 0.23, -0.21, -2.99], ["Si", -2.11, -1.81, 1.46], ["Si", -2.11, -1.8, -1.48], ["Si", 2.16, 2.29, -0.02], ["N", 0.39, 1.48, 2.83], ["N", 0.42, 1.52, -2.88], ["Si", 2.62, -1.34, 1.48], ["Si", 2.61, -1.35, -1.5], ["N", -2.04, -2.7, -0.01]], "+1": [["N", 0.53, 1.79, -0.11], ["N", -0.6, -0.97, -1.63], ["N", -0.59, -1.05, 1.58], ["N", 1.84, -0.84, -0.03], ["N", -2.13, 1.31, -0.03], ["Si", -0.97, 2.65, -0.04], ["Si", 0.22, -0.32, 2.92], ["Si", 0.25, -0.26, -2.97], ["Si", -2.07, -1.88, 1.45], ["Si", 2.2, 2.26, -0.05], ["Si", -2.06, -1.86, -1.5], ["N", 0.42, 1.41, 2.8], ["N", 0.45, 1.47, -2.91], ["Si", 2.64, -1.38, 1.43], ["Si", 2.63, -1.38, -1.5], ["N", -2.03, -2.78, -0.03]], "0, not settled": [["N", 0.59, 1.79, -0.17], ["N", -0.57, -1.08, -1.61], ["N", -0.55, -1.2, 1.56], ["N", 1.88, -0.88, -0.04], ["N", -2.1, 1.26, -0.04], ["Si", -0.91, 2.59, -0.06], ["Si", 0.23, -0.43, 2.87], ["Si", 0.26, -0.34, -2.93], ["N", 0.43, 1.32, 2.79], ["Si", 2.23, 2.21, -0.07], ["Si", -2.03, -1.97, 1.44], ["Si", -2.02, -1.95, -1.5], ["N", 0.48, 1.4, -2.93], ["Si", 2.65, -1.43, 1.41], ["Si", 2.64, -1.44, -1.48], ["Si", -3.09, 0.85, 1.43]], "-1, not settled": [["N", 0.58, 1.85, -0.42], ["N", -0.54, -1.23, 1.52], ["N", 1.87, -0.87, -0.14], ["N", -0.64, -0.92, -1.83], ["N", -2.13, 1.31, -0.15], ["Si", -0.89, 2.61, -0.21], ["Si", 0.23, -0.39, 2.76], ["N", 0.43, 1.37, 2.68], ["Si", -2.03, -1.93, 1.33], ["Si", 0.24, -0.27, -3.09], ["Si", 2.17, 2.24, -0.21], ["Si", -1.99, -1.87, -1.65], ["Si", 2.65, -1.39, 1.29], ["Si", 2.62, -1.39, -1.6], ["N", 1.88, -0.89, 2.75], ["N", -2.03, -2.8, -0.18]], "-2, not settled": [["N", -0.62, -1.29, 1.4], ["N", 0.45, 1.89, -0.57], ["N", 1.88, -0.73, -0.32], ["N", -0.86, -0.62, -2.05], ["Si", 0.17, -0.24, 2.47], ["N", -2.34, 1.55, -0.35], ["Si", -1.0, 2.7, -0.39], ["N", 0.33, 1.54, 2.57], ["Si", -2.16, -1.81, 1.13], ["Si", 2.6, -1.25, 1.11], ["Si", 2.03, 2.35, -0.39], ["N", 1.82, -0.76, 2.57], ["Si", -2.1, -1.67, -1.86], ["Si", 0.11, -0.12, -3.26], ["Si", 2.54, -1.25, -1.79], ["N", -2.16, -2.65, -0.4]], "-3": [["N", 1.94, -0.31, 0.51], ["N", -1.54, 0.28, -1.34], ["N", 0.27, 2.12, 0.46], ["Si", 0.01, 0.35, -2.26], ["N", -0.85, -0.26, 2.11], ["Si", -2.34, -1.19, -0.99], ["Si", 2.5, -0.81, -0.99], ["N", 1.66, -0.38, -2.46], ["N", -2.2, -2.16, 0.47], ["Si", -2.17, -1.21, 1.96], ["N", 0.25, 2.08, -2.46], ["Si", -1.12, 3.06, 0.48], ["Si", 1.83, 2.7, 0.48], ["Si", 2.54, -0.82, 1.95], ["N", -2.56, 2.1, 0.49], ["Si", 0.05, 0.27, 3.37]], "-4": [["N", -1.41, 0.6, -1.35], ["N", 1.98, -0.19, 0.59], ["Si", 0.17, 0.56, -2.18], ["N", -0.67, -0.11, 2.2], ["Si", -2.01, -0.97, -0.82], ["N", 0.44, 2.37, 0.61], ["Si", 2.63, -0.62, -0.88], ["N", 1.84, -0.14, -2.37], ["N", -2.16, -2.02, 0.63], ["Si", -2.02, -1.04, 2.07], ["N", 0.42, 2.29, -2.36], ["N", -2.39, 2.31, 0.6], ["Si", 2.66, -0.63, 2.03], ["Si", -0.93, 3.26, 0.6], ["Si", -2.95, 1.58, -0.92], ["Si", 0.2, 0.47, 3.46]]}}}, "notes": {"on all the methods": ["Charges from +2 to −4 were calculated, in a supercell of 84 atoms whose images lie 9.6 Å apart. There, at one mean-value k-point, away from Γ, VASP relaxed 105 defect structures with PBEsol, and then, with r²SCAN, the best at each charge that the defect held. A relaxation stops, often at its first step in the second functional, once it is predicted to gain under 4 meV more in the first or 8 meV in the second (16 after its first step), and that gain is counted. One that runs out of steps may have up to 50 meV left. The size correction (after Kumagai and Oba) uses a static permittivity of 7.7 to 7.8 by axis. Of the structures in PBEsol, 60 began from random distortions, at charges of +2, +1, 0, −1, −2, −3 and −4. Where PBEsol left other forms near the best there, the lowest few were relaxed in r²SCAN too. Last, eight in PBEsol began from the best structure of a nearby charge. That stage found no clearly lower state that is counted. Since the first supercell's size can decide between close structures, one more of them, at a charge of −2, was relaxed in r²SCAN in a larger one too. No clearly lower state came of that.", "An electron that might trap itself beside it wasn't sought.", "Only the nearest neighbours are listed, so longer bonds may be left out.", "Every value leaves out spin–orbit coupling, which in r²SCAN hardly changes the host's gap. It is strong in the 5d shell of Pt, so any level or spin that involves that shell is less sure.", "The host was relaxed with its symmetry kept. On a coarser k-mesh that both codes took, VASP's gap with the supercell's PAW files differs from our DFT code's in HSE06 by −0.003 eV (−0.1%), and in DD-RSH-CAM by +0.005 eV (+0.1%).", "DD-RSH-CAM's share of exact exchange comes from the electronic permittivity in r²SCAN, and wasn't made self-consistent. Fitted to the screening in the random-phase approximation on r²SCAN's bands, its inverse range is 1.46 Å⁻¹.", "The search can still miss a lower structure. In 91 settled defects of a random sample, twelve further random starting structures at each charge that they held lowered the least energy at some Fermi level by over 0.1 eV in 11, in r²SCAN's first supercell. The median of those falls was 0.4 eV (17% of the gap), and the largest 1.9 eV. Counting unstable charges too, 27 of 424 states fell by over 0.1 eV. This record's values include no such further random structures.", "To scale any error here, 0.1 eV is 1.7% of this crystal's gap in HSE06. The tests and other runs of ours that the methods' notes cite mostly used earlier builds of the programs."], "on r²SCAN": ["Aligned by the mean electrostatic potential, HSE06's valence-band top lies 0.69 eV below r²SCAN's, and its conduction-band bottom 0.10 eV above r²SCAN's, whose gap is 4.98 eV with the supercell's settings. Unless it is said below, a deep level stays put while those edges move, so its depth changes by that edge's shift.", "With r²SCAN, VASP also relaxed the states that are stable or nearly so in a larger supercell, of 168 atoms whose images lie 13.2 Å apart, and corrected them likewise. That changed their energies by −0.03 eV at +2, 0.00 eV at +1, +0.01 eV at 0, +0.01 eV at −1, +0.02 eV at −2, +0.03 eV at −3 and +0.08 eV at −4. The results include those changes, while the structures and the relaxation that follows a capture are the first cell's. Any other charge takes the change of the nearest one that was repeated. Counting from the valence-band top, the first cell alone gave (+2/+1) at 0.18 eV; (+1/0) at 1.15 eV; (0/−1) at 2.28 eV; (−1/−2) at 3.40 eV; (−2/−3) at 3.60 eV; (−3/−4) at 4.33 eV.", "At a charge of 0, it has 4 N at 1.89 to 2.07 Å, where Si had 4 N at 1.73 Å, and lies 0.4 Å off the site. At a charge of −1, with one unpaired electron and 62% of the atoms' spin on one Pt, it has 4 N at 1.98 to 2.14 Å, where Si had 4 N at 1.73 Å, and lies 0.4 Å off the site. At a charge of +1, with one unpaired electron and 46% of the atoms' spin on one Pt, it has 4 N at 1.87 to 2.03 Å, where Si had 4 N at 1.73 Å, and lies 0.3 Å off the site. At a charge of +2, it has 4 N at 1.84 to 1.99 Å, where Si had 4 N at 1.73 Å, and lies 0.3 Å off the site. At a charge of −2, it has 4 N at 2.00 to 2.30 Å, where Si had 4 N at 1.73 Å, and lies 0.4 Å off the site, and one N atom has moved 0.7 Å away from the defect's site.", "At a charge of −2 the defect can capture a hole from the valence-band top, which frees 3.40 eV. The atoms then move, by 3.9 amu^½ Å in mass-weighted distance, and give 0.96 eV to phonons, so the emission peaks at 2.44 eV. Of that relaxation, 0.22 eV is the correction for the cell's size, mostly for the ions' polarisation beyond it. The motion and its forces are only those within the cell. By the forces that set off that motion, the phonons' mean energy is 67 meV, and so the Huang–Rhys factor is 14. That makes the band 0.60 eV wide at half its height in the cold, and 0.64 eV at 300 K. The two states' parabolas cross 1.6 eV up, which is the classical barrier to capture without light. Any error in HSE06's gap passes into these energies. Stiff modes rule the phonons' mean energy, so the Huang–Rhys factor is a lower bound. This isn't the light of a transition within Pt's own d or f shells, which wasn't calculated. The hole is taken from its band's edge, though by this method it first traps itself in this crystal, by 0.16 eV, which would lower the zero-phonon line by as much. In our tests of an earlier version of this method in GaN, emission peaks were 0.15 to 0.9 eV too low, or 4 to 26% of its gap.", "Where Pt has a partly filled d or f shell, its levels are less sure, since r²SCAN misplaces such a shell. The spin isn't settled, since in the first supercell, with two unpaired electrons the charge of 0 lies only about 0.07 eV higher than with none; and with three unpaired electrons the charge of −1 lies only about 0.10 eV higher than with one; and with two unpaired electrons the charge of −2 lies only about 0.11 eV higher than with none. That near the valence-band top, and at so high a charge, (+2/+1) may not lie in the gap at all, given the error of the correction for the cell's size.", "N₂ is taken as no richer than at 1000 K and 1 bar, and all else is at 0 K. With the Fermi level less than 0.42 eV below the conduction-band bottom its energy is below zero, so it would form until it had pushed the Fermi level back.", "The size correction reaches 3.5 eV in the first supercell, so the energy at a charge of −3 and −4 is less sure. The level (+2/+1) lies inside r²SCAN's own valence band, and would leave the gap if it moved with that edge to HSE06's. By this method, the last hole at a charge of +2 is bound hardly more deeply, if at all, than one that traps itself in the perfect crystal, which gains 0.16 eV with its self-interaction avoided. So it may belong or pass to the host, and that charge may not be stable. The charge −2 is stable by only 0.11 eV, which is within this method's error, so it may not be stable at all. Its structure at a charge of −3 and −4 isn't described here, and may differ by bonds that are broken or made. HSE06 often makes so wide a gap too narrow, by a few tenths of an eV or, in the widest, by over 2 eV, so levels may lie further from one edge or both than is given, and one just inside the true gap may be missed. The edges' error also passes into the formation energies of charged states, and of those with a shallow or localised carrier.", "The chemical potentials rest on energies at 0 K in r²SCAN, by our DFT code, of the elements, the host and any competing phases, each relaxed within its symmetry and searched for lower magnetic states in small cells. Those phases were picked from lists of known and predicted crystals by earlier calculations and learned potentials' estimates, so one may have been missed. Unmeasured cells that seem to be only the host with a little of the guest weren't counted."], "on HSE06": ["Our DFT code then relaxed the perfect cell and twelve of the defect's structures in HSE06, on the same lattice. The perfect cell's atoms hardly moved. The valence-band top and the gap of 5.77 eV are HSE06's by our DFT code for the crystal's own cell, whose atoms were relaxed likewise, but on a k-mesh and with its symmetry kept. That hardly changed the gap.", "At each structure's end our DFT code searched for a lower electronic state, with the net spin free. The atoms were held in that search, so it can miss a state that is lower only once they have moved. For the states that count it found none more than 0.03 eV lower.", "At a charge of −1 the defect was also relaxed from the structure and spin that it has in DD-RSH-CAM, which gave no clearly lower state that it holds tightly. At a charge of −2 the defect was also relaxed from the structure and spin that it has in DD-RSH-CAM, which gave no clearly lower state that it holds tightly.", "With r²SCAN, VASP also relaxed the states that are stable or nearly so in a larger supercell, of 168 atoms whose images lie 13.2 Å apart, and corrected them likewise. That changed their energies by −0.03 eV at +2, 0.00 eV at +1, +0.01 eV at 0, +0.01 eV at −1, +0.02 eV at −2, +0.03 eV at −3 and +0.08 eV at −4. HSE06 wasn't run in that cell, and its energies at those charges are given the same changes. Any other charge takes the change of the nearest one that was repeated.", "As the Fermi level rises through the gap, the defect's charge goes from +1 to 0, then −1, then −2, then −3, then −4. (+1/0) lies 0.85 eV above the valence-band top and 4.92 eV below the conduction-band bottom. (0/−1) lies 2.06 eV above the valence-band top and 3.70 eV below the conduction-band bottom. (−1/−2) lies 3.22 eV above the valence-band top and 2.55 eV below the conduction-band bottom. (−2/−3) lies 3.61 eV above the valence-band top and 2.16 eV below the conduction-band bottom. (−3/−4) lies 4.35 eV above the valence-band top and 1.42 eV below the conduction-band bottom.", "Counting from the valence-band top, the study from r²SCAN's energies, in the same gap, has (+2/+1) at 0.21 eV; (+1/0) at 1.17 eV; (0/−1) at 2.28 eV; (−1/−2) at 3.40 eV; (−2/−3) at 3.61 eV; (−3/−4) at 4.37 eV.", "At a charge of 0, it has 4 N at 1.87 to 2.05 Å, where Si had 4 N at 1.73 Å, and lies 0.4 Å off the site. At a charge of +1, with one unpaired electron and 40% of the atoms' spin on one Pt, it has 4 N at 1.84 to 2.00 Å, where Si had 4 N at 1.73 Å, and lies 0.3 Å off the site. At a charge of −1, with one unpaired electron and 53% of the atoms' spin on one Pt, it has 4 N at 1.96 to 2.12 Å, where Si had 4 N at 1.73 Å, and lies 0.4 Å off the site. At a charge of −2, it has 4 N at 1.98 to 2.28 Å, where Si had 4 N at 1.73 Å, and lies 0.4 Å off the site. At a charge of −3, with one unpaired electron and 57% of the atoms' spin on one Pt, it has 4 N at 2.00 to 2.27 Å and 1 Si at 2.30 Å, where Si had 4 N at 1.73 Å, and lies 0.5 Å off the site, and one N atom has moved 0.9 Å away from the defect's site.", "The defect's own relaxation in HSE06 gained 0.08 eV at +2, 0.04 eV at +1, 0.05 eV at 0, 0.03 eV at −1, 0.04 eV at −2, 0.04 eV at −3 and 0.03 eV at −4.", "At a charge of −2 the defect can capture a hole from the valence-band top, which frees 3.22 eV. The atoms then move, by 3.5 amu^½ Å in mass-weighted distance, and give 0.91 eV to phonons, so the emission peaks at 2.31 eV. Of that relaxation, 0.22 eV is the correction for the cell's size, mostly for the ions' polarisation beyond it. The motion and its forces are only those within the cell. By the forces that set off that motion, the phonons' mean energy is 72 meV, and so the Huang–Rhys factor is 13. That makes the band 0.60 eV wide at half its height in the cold, and 0.64 eV at 300 K. The two states' parabolas cross 1.5 eV up, which is the classical barrier to capture without light. Any error in HSE06's gap passes into these energies. Stiff modes rule the phonons' mean energy, so the Huang–Rhys factor is a lower bound. This isn't the light of a transition within Pt's own d or f shells, which wasn't calculated. This hybrid's light, as it's calculated here, wasn't checked against measurement.", "Where Pt has a partly filled d or f shell, its levels are less sure, since its starting structures and spins come from semilocal functionals, and a hybrid too can misplace such a shell.", "HSE06 often makes so wide a gap too narrow, by a few tenths of an eV or, in the widest, by over 2 eV, so levels may lie further from one edge or both than is given, and one just inside the true gap may be missed."], "on DD-RSH-CAM": ["Our DFT code then relaxed the perfect cell and ten of the defect's structures in DD-RSH-CAM, on the same lattice. The perfect cell's atoms moved by up to 0.01 Å, which gained 0.00 eV, and the defect's structures were given the same moves beforehand. The valence-band top and the gap of 6.87 eV are DD-RSH-CAM's by our DFT code for the crystal's own cell, whose atoms were relaxed likewise, but on a k-mesh and with its symmetry kept. That hardly changed the gap. DD-RSH-CAM's share of exact exchange falls from 100% at short range to 25% at long range, which is the inverse of the crystal's electronic permittivity, and is half way between at 0.3 Å.", "At each structure's end our DFT code searched for a lower electronic state, with the net spin free. The atoms were held in that search, so it can miss a state that is lower only once they have moved. For the states that count it found none more than 0.03 eV lower.", "With r²SCAN, VASP also relaxed the states that are stable or nearly so in a larger supercell, of 168 atoms whose images lie 13.2 Å apart, and corrected them likewise. That changed their energies by −0.03 eV at +2, 0.00 eV at +1, +0.01 eV at 0, +0.01 eV at −1, +0.02 eV at −2, +0.03 eV at −3 and +0.08 eV at −4. DD-RSH-CAM wasn't run in that cell, and its energies at those charges are given the same changes. Any other charge takes the change of the nearest one that was repeated.", "As the Fermi level rises through the gap, the defect's charge goes from +2 to +1, then 0, then −1, then −2, then −3, then −4. (+2/+1) lies 0.27 eV above the valence-band top and 6.60 eV below the conduction-band bottom. (+1/0) lies 1.36 eV above the valence-band top and 5.52 eV below the conduction-band bottom. (0/−1) lies 2.41 eV above the valence-band top and 4.46 eV below the conduction-band bottom. (−1/−2) lies 3.68 eV above the valence-band top and 3.19 eV below the conduction-band bottom. (−2/−3) lies 4.47 eV above the valence-band top and 2.40 eV below the conduction-band bottom. (−3/−4) lies 5.14 eV above the valence-band top and 1.73 eV below the conduction-band bottom.", "Counting from the valence-band top, the study from r²SCAN's energies, in HSE06's gap of 5.8 eV, has (+2/+1) at 0.21 eV; (+1/0) at 1.17 eV; (0/−1) at 2.28 eV; (−1/−2) at 3.40 eV; (−2/−3) at 3.61 eV; (−3/−4) at 4.37 eV. That puts (+2/+1) 5.55 eV, (+1/0) 4.60 eV, (0/−1) 3.49 eV, (−1/−2) 2.37 eV, (−2/−3) 2.15 eV and (−3/−4) 1.39 eV below HSE06's conduction-band bottom.", "At a charge of 0, it has 4 N at 1.87 to 2.04 Å, where Si had 4 N at 1.73 Å, and lies 0.4 Å off the site. At a charge of +1, with one unpaired electron and 41% of the atoms' spin on one Pt, it has 4 N at 1.84 to 2.00 Å, where Si had 4 N at 1.73 Å, and lies 0.3 Å off the site. At a charge of −1, with three unpaired electrons and 56% of the atoms' spin on one Pt, it has 4 N at 1.96 to 2.05 Å, where Si had 4 N at 1.73 Å. At a charge of +2, it has 4 N at 1.80 to 1.95 Å, where Si had 4 N at 1.73 Å, and lies 0.3 Å off the site. At a charge of −2, with two unpaired electrons and 64% of the atoms' spin on one Pt, it has 4 N at 2.04 to 2.09 Å, where Si had 4 N at 1.73 Å.", "The defect's own relaxation in DD-RSH-CAM gained 0.11 eV at +2, 0.05 eV at +1, 0.06 eV at 0, 0.04 eV at −1, 0.27 eV at −2, 0.07 eV at −3 and 0.07 eV at −4.", "At a charge of −2 the defect can capture a hole from the valence-band top, which frees 3.68 eV. The atoms then move, by 3.0 amu^½ Å in mass-weighted distance, and give 0.76 eV to phonons, so the emission peaks at 2.92 eV. Of that relaxation, 0.24 eV is the correction for the cell's size, mostly for the ions' polarisation beyond it. The motion and its forces are only those within the cell. By the forces that set off that motion, the phonons' mean energy is 89 meV. That makes the band 0.61 eV wide at half its height in the cold, and 0.63 eV at 300 K. The two states' parabolas cross 2.8 eV up, which is the classical barrier to capture without light. Any error in DD-RSH-CAM's gap passes into these energies. Stiff modes rule the phonons' mean energy, and far softer ones the atoms' motion, so that Huang–Rhys factor can't be trusted. This isn't the light of a transition within Pt's own d or f shells, which wasn't calculated. This hybrid's light, as it's calculated here, wasn't checked against measurement.", "Where Pt has a partly filled d or f shell, its levels are less sure, since its starting structures and spins come from semilocal functionals, and a hybrid too can misplace such a shell. That near the valence-band top, and at so high a charge, (+2/+1) may not lie in the gap at all, given the error of the correction for the cell's size.", "In the study in r²SCAN, the last hole at a charge of +2 is bound hardly more deeply, if at all, than one that traps itself in the perfect crystal, which gains 0.16 eV with its self-interaction avoided. So it may belong or pass to the host, and that charge may not be stable."]}, "run_times": ["HSE06 single point, with a search for lower states, in our DFT code (84 atoms): 217 s on 8 vCPUs (AMD EPYC).", "HSE06 relaxation, with a search for lower states, in our DFT code (84 atoms): 79 s on 8 vCPUs (AMD EPYC).", "HSE06 band edges of the host in our DFT code (14 atoms): 9 s on 16 vCPUs (AMD EPYC).", "HSE06 relaxation of the host's own cell in our DFT code (14 atoms): 15 s on 8 vCPUs (AMD EPYC).", "HSE06 band edges of the host in our DFT code (14 atoms): 36 s on 8 vCPUs (Intel Xeon).", "HSE06 relaxation, with a search for lower states, in our DFT code, 9 runs (84 atoms): 18 to 35 s each on one H200.", "HSE06 relaxation, with a search for lower states, in our DFT code, 3 runs (84 atoms): 21 to 27 s each on one H100.", "DD-RSH-CAM single point, with a search for lower states, in our DFT code (84 atoms): 264 s on 8 vCPUs (AMD EPYC).", "DD-RSH-CAM relaxation, with a search for lower states, in our DFT code (84 atoms): 142 s on 8 vCPUs (AMD EPYC).", "DD-RSH-CAM band edges of the host in our DFT code (14 atoms): 12 s on 16 vCPUs (AMD EPYC).", "DD-RSH-CAM relaxation of the host's own cell in our DFT code (14 atoms): 55 s on 8 vCPUs (Intel Xeon).", "DD-RSH-CAM band edges of the host in our DFT code (14 atoms): 49 s on 8 vCPUs (Intel Xeon).", "DD-RSH-CAM relaxation, with a search for lower states, in our DFT code, 7 runs (84 atoms): 33 to 54 s each on one H200.", "DD-RSH-CAM relaxation, with a search for lower states, in our DFT code, 3 runs (84 atoms): 23 to 37 s each on one H100.", "HSE06 single point, with a search for lower states, in our DFT code (84 atoms): 19 s on one H100.", "DD-RSH-CAM single point, with a search for lower states, in our DFT code (84 atoms): 26 s on one H100.", "HSE06 single point of a reference in our DFT code, 2 runs (1 to 2 atoms): 13 to 16 s each on 8 vCPUs (AMD EPYC).", "r²SCAN single point, with a search for lower states, in our DFT code, 8 runs (84 atoms): 32 to 123 s each on 8 vCPUs (AMD EPYC, Intel Xeon).", "r²SCAN single point of a reference in our DFT code, 2 runs (1 to 2 atoms): 2 to 3 s each on 8 vCPUs (AMD EPYC).", "G₀W₀ of the host in our DFT code (14 atoms): 9 s on 16 vCPUs (AMD EPYC).", "G₀W₀ of a doped supercell in our DFT code, 4 runs (84 atoms): 41 to 55 s each on 16 vCPUs (AMD EPYC)."]}